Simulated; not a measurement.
{"formula": "SrCa2N", "space_group": "R-3m", "property": "electric field gradients and quadrupole couplings", "method": {"name": "r²SCAN+rVV10", "program": "dft", "known_error": "In our tests on 74 crystals, 83 quadrupole couplings of various elements lay typically 10% from the measured ones, and within 25% four times in five, though small ones can be far off."}, "notes": ["The gradients are for atoms at rest. Vzz is the tensor's principal value of largest size. A coupling is the size of eQVzz/h, for the isotope's tabulated quadrupole moment Q (Stone, IAEA, INDC(NDS)-0833, 2021)."], "caution": "Some of these results are doubtful; see the notes after them.", "structure": {"cell": {"a": 3.71, "c": 29.915}, "sites": [["Sr", "3a", 0, 0, 0], ["Ca", "6c", 0, 0, 0.2075], ["N", "3b", 0, 0, 0.5]], "relaxed_in": "r²SCAN+rVV10", "starting_structure": "a calculated one from the Alexandria database"}, "values": {"sites": {"Sr": {"Vzz_1e21_V_per_m2": -9.15, "asymmetry": 0.0, "isotope": "87Sr", "quadrupole_coupling_size_MHz": 67.5, "highest_NQR_line_MHz": 11.2}, "Ca": {"Vzz_1e21_V_per_m2": 1.11, "asymmetry": 0.0, "isotope": "43Ca", "quadrupole_coupling_size_MHz": 1.09, "highest_NQR_line_MHz": 0.234}, "N": {"Vzz_1e21_V_per_m2": 1.32, "asymmetry": 0.0, "Vzz_axis": "along c", "isotope": "14N", "quadrupole_coupling_size_MHz": 0.652, "highest_NQR_line_MHz": 0.489}}}, "ground_state": {"method": "r²SCAN+rVV10", "program": "dft", "energy_above_hull_meV_per_atom": 111, "magnetic_order": "none"}, "notes_on_the_results": {"notes": ["By Löwdin's projections, N's p orbital along the axis of Vzz holds 1.43 electrons, and the two across it 1.46 each on average. These counts move charge from anions to cations, so they compare only between sites with like neighbours, and to about 0.03 electron. In our tests an imbalance of under 0.2 electron followed the gradient poorly.", "At Sr and Ca, a coarser mesh of k-points may change the gradient by up to a quarter, or by 0.04 × 10²¹ V/m² where it is small."]}, "run_times": {"this_property": ["r²SCAN+rVV10 single point with electric field gradients, 2 runs (4 atoms): 15 s (4,624 k-points) and 22 s (10,000 k-points) on 16 vCPUs (Intel Xeon).", "r²SCAN+rVV10 single point (4 atoms, 2,000 k-points): 32 s on 4 vCPUs (Intel Xeon).", "Together these used 12 vCPU-minutes."]}}